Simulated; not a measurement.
{"formula": "Cs2Hg2SnCl4", "space_group": "I4/mmm", "property": "Mössbauer parameters", "of": {"nucleus": "119Sn"}, "method": {"name": "r²SCAN+rVV10", "program": "dft", "known_error": "These runs use's own PAW data, which differ from the ground state's."}, "notes": ["The parameters are for atoms at rest. Velocities are for the γ ray of 23.87 keV. The splitting has the sign of eQVzz, for the excited level's tabulated quadrupole moment Q of −132 mb (Stone, IAEA, INDC(NDS)-0833, 2021).", "The isomer shift is against CaSnO₃ or SnO₂, from the density at the nucleus by a straight line that is fitted to the measured shifts of 27 sites. How well it ranks similar crystals hasn't been tested.", "Spin–orbit coupling is left out, which can move the gradients at and beside Hg and Sn. In our tests it moved some heavy elements' by next to nothing, and Bi's in Bi₂Se₃ by over half."], "values": {"sites": {"Sn": {"isomer_shift_mm_per_s": 3.37, "quadrupole_splitting_mm_per_s": 2.2, "Vzz_1e21_V_per_m2": -26.6, "asymmetry": 0, "Vzz_axis": "along c (towards a neighbouring Hg)"}}}, "structure": {"cell": {"a": 8.193, "c": 8.452}, "sites": [["Cs", "4d", 0, 0.5, 0.25], ["Hg", "4e", 0, 0, 0.3369], ["Sn", "2a", 0, 0, 0], ["Cl", "8h", 0.2374, 0.2374, 0]], "relaxed_in": "r²SCAN+rVV10", "starting_structure": "a calculated one from the Alexandria database"}, "ground_state": {"method": "r²SCAN+rVV10", "program": "dft", "energy_above_hull_meV_per_atom": 51, "magnetic_order": "none"}, "notes_on_the_results": {"notes": ["By Löwdin's projections in the DFT code, Sn's valence shell holds 1.83 s and 1.94 p electrons, of which the p orbital along the axis of Vzz holds 0.97 electrons, and the two across it 0.48 each on average. These counts move charge from anions to cations, so they compare only between sites with like neighbours, and to about 0.03 electron. In our tests such counts followed large changes of a gradient, but not always those of about 10%. In a few test crystals an s electron was worth about +3.6 mm/s of shift, and a p electron −0.4."]}, "run_times": {"this_property": ["r²SCAN+rVV10 single point with electric field gradients (9 atoms, 1,372 k-points): 78 s on 4 vCPUs (Intel Xeon).", "r²SCAN+rVV10 single point with electric field gradients on a coarser k-mesh as a check (9 atoms, 9×9×9 k-mesh): 19 s on 4 vCPUs (Intel Xeon).", "r²SCAN+rVV10 single point (9 atoms, 7×7×7 k-mesh): 43 s on 4 vCPUs (Intel Xeon).", "Together these used 9.3 vCPU-minutes."]}}